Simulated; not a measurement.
{"formula": "LaAl", "space_group": "Cmcm", "property": "relaxed structure and ground state", "method": {"name": "revPBE", "program": "dft", "in_general": "The crystal is relaxed with density functional theory in a plane-wave PAW code, using revPBE, a GGA functional, with spin. DFT starts from a learned potential's guess (PET-MAD or PET-OMat) where that lies near the starting structure, and from the starting structure too where the guess goes far. A few collinear magnetic orders are tried wherever a moment survives, and the relaxation keeps the starting symmetry unless such an order lowers it. All this is at 0 K, for perfectly ordered crystals, without zero-point energy, spin–orbit coupling, a Hubbard U or long-range dispersion forces."}, "values": {"volume_Å3_per_atom": 27.11, "density_g_per_cm3": 5.08, "formation_energy_eV_per_atom": -0.409, "band_gap_eV": 0.0, "magnetic_order": "none"}, "structure": {"cell": {"a": 9.547, "b": 7.821, "c": 5.81}, "sites": [["La", "8g", 0.178, 0.3376, 0.25], ["Al", "4a", 0, 0, 0], ["Al", "4c", 0, 0.6972, 0.25]], "relaxed_in": "revPBE", "starting_structure": "a calculated one from the Materials Project", "before_relaxation": {"space_group": "Cmcm", "cell": {"a": 9.471, "b": 7.795, "c": 5.742}, "sites": [["La", "8g", 0.1774, 0.3357, 0.25], ["Al", "4a", 0, 0, 0], ["Al", "4c", 0, 0.6983, 0.25]]}}, "notes_on_the_results": {"notes": ["Relaxed LaAl: space group Cmcm, 8 atoms in the primitive cell, 27.11 Å³ per atom, 5.08 g/cm³", "Neighbours: La has 8 Al at 3.26 to 3.63 Å and 5 La (1 at 3.40, 2 at 3.49 and 2 at 3.86 Å). Al1 has 4 Al (2 at 2.78 and 2 at 2.91 Å) and 8 La (4 at 3.46 and 4 at 3.63 Å) [icosahedron]. Al2 has 2 Al at 2.78 Å (63° apart) and 8 La (2 at 3.26, 2 at 3.29 and 4 at 3.38 Å).", "Formation energy: −0.409 eV per atom, from double hcp La (space group P6_3/mmc) and fcc Al (space group Fm-3m).", "Magnetism: no moments. No lower state came from starting with parallel spins.", "Band gap (revPBE): none, so it is a metal. The density of states at the Fermi level, averaged over about 0.1 eV, is 0.44 per eV per atom."]}, "run_times": {"this_calculation": ["revPBE single point, 5 runs (8 atoms): from 9 s (48 k-points, spin-polarised) to 19 s (420 k-points) on 4 vCPUs (Intel Xeon), summing to 66 s.", "revPBE relaxation (8 atoms, 180 k-points, 5 steps): 24 s on 4 vCPUs (Intel Xeon).", "revPBE single point with band energies (8 atoms, 200 k-points, bands at 197 k-points): 12 s on 16 vCPUs (AMD EPYC).", "Together these used 9.2 vCPU-minutes."]}}